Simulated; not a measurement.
{"material": "amorphous SiO₂/largely crystalline HfO₂ with an oxide layer of 50% Ga and 50% Yb", "family": "dipole layers between amorphous silica and largely crystalline hafnia", "design": {"dopant": "Ga", "codopant": "Yb", "share": 50}, "added_cations_1e14_per_cm2": {"Ga": 3.63, "Yb": 3.63}, "method": "Learned potentials made this structure. NEP89 quenched the two films, and PET-MAD relaxed them, and then, with every mass set to 25 u, melted the middle of the stack at 5000 K, held it at 3200 K for 4.5 ps, cooled it to 1400 K in 9 ps and then to 100 K, and relaxed it. r²SCAN in VASP at 420 eV (PAW, Γ point, dipole correction) then relaxed it for up to 12 steps, towards 0.12 eV/Å. Atoms tagged 0 stayed where the potentials put them, and those tagged 2 moved as one body. A threshold shift is the vacuum step of a blank, which is the same stack with a layer of HfO₂, less this stack's. The learned potential is poor for open 4f shells, so it melted Lu in place of Yb, and only the DFT relaxation tells the two apart. There Yb is trivalent, with its 4f electrons held in the core, so their levels are left out of the gap. Our DFT code has no PAW file of Eu, Gd or Yb with 4f in the core, so VASP calculated these cells. The undoped ones are our DFT code's.", "check_against_measurements": "This method missed its check: for six elements, differences between mean shifts were 0.32 V off, where 0.25 was allowed and predicting no change gives 0.44. That supports a large change's direction, and not its size. The other quantities are unchecked. No measured shift was compared for Ga. No measured shift was compared for Yb.", "limits": "There is no silicon channel, gate metal or fixed charge, and the layer was put at the interface by hand. The potentials have no explicit long-range electrostatics. PET-MAD's energies favour large dipoles more than r²SCAN's do, so it probably exaggerates differences between layers. The slab's free faces can set its gap. The melt's height is fixed by an assumed volume for each oxide, which the added thickness mostly repeats.", "note": "This is one small glass. Its step scatters from glass to glass by 0.6 to 1.2 V, depending on the layer, so only the mean of many is a prediction. A state's shares are of its weight inside VASP's PAW spheres, and another division would give other shares.", "zero_of_the_shifts": "The blank only adds HfO₂ to HfO₂, which should shift nothing, yet its vacuum step lies 0.26 ± 0.05 V from that of the stack with no layer, for an unknown cause. So the zero of these shifts is unsure by about that much, and those from the blank were mostly more negative than the measured ones.", "threshold_shift_of_all_cells_V": {"mean": 0.029, "standard_error": 0.077, "cells": 128, "mean_from_the_stack_with_no_layer": 0.294}, "r2SCAN": {"vacuum_step_hafnia_less_silica_eV": -1.621, "slab_gap_eV": 4.29, "highest_filled_state_shares": {"Si": 0.01, "O": 0.9, "Hf": 0.01, "Yb": 0.08, "Ga": 0.01}, "lowest_empty_state_shares": {"Si": 0.0, "O": 0.14, "Hf": 0.85, "Yb": 0.0, "Ga": 0.01}, "threshold_shift_V": 0.203, "largest_force_left_eV_per_angstrom": 0.088, "dopants": {"Ga": {"effective_coordination_number": 4.17, "oxygen_bond_angstrom": 1.881, "share_of_its_oxygens_on_Si": 0.13, "share_of_its_oxygens_on_Hf": 0.8}, "Yb": {"effective_coordination_number": 4.92, "oxygen_bond_angstrom": 2.206, "share_of_its_oxygens_on_Si": 0.59, "share_of_its_oxygens_on_Hf": 0.53}}, "Si_O_Si_bridges": 42, "oxygens_on_one_Si": 12, "O_O_bonds": 0}, "structure_from_the_learned_potentials": {"cell_angstrom": [10.5, 10.5, 29.0], "elements": "Si O O Si Si Si Si O O Si Si O Si O O O O O O Si O O Si O O O O Si O Si O Si O O O O O O Si O O O Si O Si O Si Si O Si O Si Si O O Si O O O O O O O Si O Si O O O O O O O O O Hf Hf Hf O O O Hf O Hf O Hf O Hf Hf Hf O O O Hf O O Hf Hf O O Hf Hf O O O Hf O O Hf O O Hf O O O O O Hf Hf O O Hf O O Hf O O Hf Hf O O O O O O O O O O O Hf O O O Yb O Ga Ga Yb Ga O O O Yb O O O O O O Yb O O Ga", "tags": "00011000001101010111011001100101111101110100111110001101111001001010101012121222221222212211211211212121112211121121212211221222211121121121112211111111111111111111", "positions_angstrom": [[0.76, 0.581, 6.162], [4.452, 4.374, 8.328], [8.65, 3.185, 7.051], [1.234, 2.738, 12.446], [1.087, 5.662, 12.623], [4.683, 7.5, 6.861], [5.706, 1.906, 6.254], [0.191, 9.733, 6.869], [2.17, 0.05, 5.509], [8.631, 1.666, 6.462], [6.075, 7.419, 10.893], [4.45, 7.151, 10.621], [9.533, 9.768, 8.011], [0.299, 1.784, 13.335], [4.379, 6.017, 6.249], [10.275, 5.462, 11.636], [1.183, 1.844, 7.087], [0.339, 3.015, 11.115], [0.83, 6.743, 13.834], [9.066, 9.412, 12.747], [5.341, 3.475, 5.99], [6.047, 10.337, 9.459], [7.128, 2.769, 12.199], [3.704, 10.429, 7.764], [3.813, 7.754, 8.217], [3.385, 9.945, 12.451], [2.484, 6.296, 12.118], [9.352, 4.511, 7.655], [2.787, 3.875, 6.351], [3.208, 2.891, 16.143], [4.206, 8.718, 5.871], [9.405, 1.691, 14.096], [10.214, 9.673, 9.46], [6.471, 1.414, 11.481], [8.201, 3.62, 11.271], [8.261, 10.124, 11.525], [7.197, 1.58, 5.712], [6.115, 8.939, 11.51], [3.207, 4.388, 9.403], [6.0, 3.696, 12.811], [8.646, 0.603, 7.704], [3.788, 4.068, 10.817], [1.56, 3.396, 7.298], [2.054, 3.38, 8.844], [3.137, 7.295, 9.619], [1.456, 4.17, 13.182], [0.794, 9.39, 10.6], [2.973, 0.65, 11.451], [3.08, 8.402, 15.448], [7.62, 7.162, 8.01], [9.89, 1.242, 5.469], [4.726, 0.668, 8.794], [6.701, 10.381, 10.968], [2.667, 2.029, 12.258], [8.622, 8.436, 8.007], [9.685, 4.124, 10.834], [7.013, 7.082, 9.573], [3.902, 1.017, 10.145], [8.091, 2.179, 13.354], [9.582, 4.357, 9.251], [0.354, 4.46, 7.02], [0.008, 8.998, 12.032], [4.675, 0.869, 5.535], [4.265, 4.461, 6.704], [1.953, 8.295, 10.185], [3.661, 10.243, 6.139], [2.478, 5.859, 9.34], [8.454, 5.859, 7.426], [2.175, 1.837, 15.506], [5.608, 1.663, 7.871], [6.366, 6.418, 12.13], [6.298, 7.531, 7.123], [2.431, 1.574, 19.613], [6.549, 1.475, 23.529], [8.106, 4.169, 17.485], [5.111, 1.474, 22.003], [0.456, 8.508, 18.053], [10.366, 4.969, 21.999], [6.223, 10.223, 21.716], [8.994, 4.968, 23.467], [3.697, 6.729, 21.524], [10.361, 1.473, 22.0], [9.409, 2.349, 15.54], [5.109, 8.475, 22.009], [3.695, 10.227, 21.521], [7.696, 10.222, 23.101], [8.956, 3.214, 21.516], [3.386, 6.707, 19.401], [7.699, 6.721, 23.101], [7.7, 3.218, 23.099], [7.68, 1.724, 18.976], [9.973, 8.763, 19.82], [3.738, 8.479, 23.481], [6.346, 5.123, 18.142], [10.192, 4.856, 19.906], [8.949, 6.724, 21.517], [3.356, 10.189, 19.437], [6.01, 8.405, 18.03], [1.297, 8.474, 23.528], [4.739, 6.776, 17.857], [2.446, 6.724, 23.106], [8.866, 3.293, 19.313], [6.232, 3.222, 21.708], [8.624, 5.566, 14.854], [7.333, 7.064, 18.659], [3.775, 3.264, 19.402], [0.983, 3.221, 21.708], [6.555, 4.97, 23.529], [8.699, 10.412, 19.444], [3.502, 4.336, 15.441], [2.314, 6.402, 17.479], [2.448, 3.221, 23.102], [6.9, 8.251, 16.115], [2.196, 8.43, 19.308], [0.976, 6.723, 21.715], [4.749, 8.454, 19.85], [0.974, 10.224, 21.715], [5.977, 1.247, 17.85], [2.444, 10.225, 23.105], [8.99, 8.474, 23.471], [7.142, 0.452, 16.395], [3.913, 6.237, 15.962], [3.739, 1.474, 23.477], [3.704, 3.22, 21.52], [8.41, 9.531, 15.842], [6.224, 6.724, 21.718], [1.303, 4.971, 23.528], [10.36, 8.474, 22.001], [5.115, 4.971, 22.004], [1.694, 10.437, 17.767], [10.127, 8.177, 16.086], [4.891, 5.095, 19.824], [8.946, 10.224, 21.514], [4.45, 1.79, 16.425], [2.649, 3.386, 17.645], [6.55, 8.473, 23.531], [4.873, 1.345, 19.764], [10.206, 6.668, 18.349], [1.297, 1.477, 23.53], [6.867, 9.906, 18.931], [0.964, 4.961, 18.16], [10.115, 1.39, 19.848], [3.743, 4.972, 23.473], [8.989, 1.468, 23.474], [3.091, 10.5, 16.065], [2.387, 4.928, 19.66], [0.988, 1.575, 18.483], [10.197, 6.539, 15.26], [6.863, 6.689, 14.365], [8.799, 6.349, 19.614], [0.249, 5.025, 16.204], [4.52, 10.039, 17.722], [9.468, 9.979, 17.616], [4.53, 5.117, 12.394], [8.329, 8.342, 13.724], [7.613, 4.836, 19.787], [0.039, 3.076, 18.034], [5.468, 3.292, 18.166], [1.52, 0.29, 10.819], [4.484, 6.696, 14.049], [2.894, 8.066, 13.353], [5.898, 5.636, 16.1], [9.247, 0.009, 14.091], [9.128, 4.09, 15.964]]}, "structure_after_r2SCAN": {"cell_angstrom": [10.5, 10.5, 29.0], "elements": "Si O O Si Si Si Si O O Si Si O Si O O O O O O Si O O Si O O O O Si O Si O Si O O O O O O Si O O O Si O Si O Si Si O Si O Si Si O O Si O O O O O O O Si O Si O O O O O O O O O Hf Hf Hf O O O Hf O Hf O Hf O Hf Hf Hf O O O Hf O O Hf Hf O O Hf Hf O O O Hf O O Hf O O Hf O O O O O Hf Hf O O Hf O O Hf O O Hf Hf O O O O O O O O O O O Hf O O O Yb O Ga Ga Yb Ga O O O Yb O O O O O O Yb O O Ga", "tags": "00011000001101010111011001100101111101110100111110001101111001001010101012121222221222212211211211212121112211121121212211221222211121121121112211111111111111111111", "positions_angstrom": [[0.76, 0.581, 6.162], [4.452, 4.374, 8.328], [8.65, 3.185, 7.051], [1.21, 2.664, 12.379], [1.067, 5.577, 12.514], [4.683, 7.5, 6.861], [5.706, 1.906, 6.254], [0.191, 9.733, 6.869], [2.17, 0.05, 5.509], [8.631, 1.666, 6.462], [6.049, 7.311, 10.877], [4.407, 7.262, 10.644], [9.533, 9.768, 8.011], [0.367, 1.565, 13.179], [4.379, 6.017, 6.249], [10.225, 5.399, 11.581], [1.183, 1.844, 7.087], [0.306, 2.94, 11.059], [0.87, 6.738, 13.647], [9.094, 9.285, 12.582], [5.341, 3.475, 5.99], [6.006, 10.254, 9.434], [7.158, 2.635, 12.152], [3.704, 10.429, 7.764], [3.813, 7.754, 8.217], [3.431, 10.013, 12.542], [2.505, 6.084, 12.003], [9.352, 4.511, 7.655], [2.787, 3.875, 6.351], [3.344, 2.843, 15.743], [4.206, 8.718, 5.871], [9.483, 1.517, 13.962], [10.278, 9.705, 9.423], [6.491, 1.278, 11.473], [8.166, 3.518, 11.2], [8.295, 10.004, 11.366], [7.197, 1.58, 5.712], [6.156, 8.832, 11.529], [3.222, 4.37, 9.404], [6.042, 3.508, 12.854], [8.646, 0.603, 7.704], [3.843, 4.006, 10.788], [1.56, 3.396, 7.298], [2.054, 3.38, 8.844], [3.148, 7.278, 9.602], [1.318, 4.087, 13.153], [0.842, 9.393, 10.558], [3.03, 0.669, 11.471], [3.14, 8.27, 15.164], [7.62, 7.162, 8.01], [9.89, 1.242, 5.469], [4.726, 0.668, 8.794], [6.705, 10.26, 10.919], [2.71, 2.082, 12.224], [8.622, 8.436, 8.007], [9.646, 4.053, 10.803], [6.99, 7.048, 9.549], [3.94, 1.021, 10.159], [8.19, 2.076, 13.256], [9.582, 4.357, 9.251], [0.354, 4.46, 7.02], [0.056, 8.924, 11.936], [4.675, 0.869, 5.535], [4.265, 4.461, 6.704], [1.99, 8.276, 10.211], [3.661, 10.243, 6.139], [2.498, 5.841, 9.328], [8.454, 5.859, 7.426], [2.239, 1.78, 15.261], [5.608, 1.663, 7.871], [6.339, 6.22, 12.016], [6.298, 7.531, 7.123], [2.545, 1.507, 19.064], [6.632, 1.374, 23.121], [8.19, 4.061, 17.159], [5.194, 1.373, 21.595], [0.554, 8.422, 17.705], [10.45, 4.869, 21.591], [6.307, 10.122, 21.308], [9.077, 4.868, 23.059], [3.781, 6.629, 21.116], [10.444, 1.373, 21.592], [9.554, 2.167, 15.404], [5.192, 8.375, 21.601], [3.779, 10.126, 21.112], [7.78, 10.122, 22.693], [9.039, 3.113, 21.108], [3.447, 6.625, 19.044], [7.782, 6.621, 22.693], [7.783, 3.118, 22.691], [7.778, 1.618, 18.612], [10.061, 8.667, 19.44], [3.821, 8.378, 23.073], [6.428, 5.013, 17.809], [10.279, 4.742, 19.523], [9.032, 6.623, 21.108], [3.447, 10.109, 19.03], [6.05, 8.301, 17.699], [1.38, 8.374, 23.12], [4.792, 6.686, 17.516], [2.53, 6.623, 22.697], [8.964, 3.185, 18.935], [6.316, 3.122, 21.3], [8.671, 5.424, 14.59], [7.392, 6.958, 18.29], [3.87, 3.181, 18.996], [1.066, 3.121, 21.3], [6.638, 4.869, 23.121], [8.777, 10.321, 19.065], [3.626, 4.224, 14.868], [2.359, 6.355, 17.136], [2.532, 3.121, 22.694], [6.891, 8.142, 15.811], [2.294, 8.351, 18.957], [1.059, 6.623, 21.307], [4.828, 8.372, 19.47], [1.057, 10.124, 21.306], [6.078, 1.158, 17.478], [2.528, 10.124, 22.697], [9.073, 8.373, 23.063], [7.226, 0.362, 16.048], [3.935, 6.148, 15.688], [3.823, 1.374, 23.069], [3.788, 3.12, 21.112], [8.436, 9.377, 15.583], [6.308, 6.624, 21.309], [1.386, 4.87, 23.12], [10.444, 8.374, 21.593], [5.199, 4.87, 21.596], [1.793, 10.275, 17.348], [10.118, 8.065, 15.834], [4.978, 5.006, 19.438], [9.029, 10.124, 21.106], [4.575, 1.738, 16.025], [2.897, 3.525, 17.198], [6.633, 8.372, 23.123], [4.955, 1.229, 19.386], [10.318, 6.567, 18.01], [1.38, 1.376, 23.122], [6.967, 9.798, 18.532], [1.062, 4.87, 17.817], [10.214, 1.278, 19.458], [3.826, 4.872, 23.065], [9.073, 1.368, 23.066], [3.231, 10.414, 15.622], [2.48, 4.842, 19.303], [1.024, 1.396, 18.018], [10.206, 6.436, 15.02], [6.892, 6.537, 14.119], [8.875, 6.235, 19.217], [0.338, 4.911, 15.888], [4.608, 9.958, 17.323], [9.586, 9.928, 17.272], [4.396, 4.717, 12.603], [8.363, 8.196, 13.532], [7.703, 4.718, 19.438], [0.188, 2.994, 17.7], [5.592, 3.174, 17.842], [1.59, 0.269, 10.834], [4.538, 6.608, 13.831], [2.998, 7.935, 13.063], [5.918, 5.473, 15.807], [9.283, -0.144, 13.918], [9.235, 3.943, 15.656]]}, "run_times": ["melt and quench of 2 cells with the learned potential PET-MAD, 64 runs (164 atoms): 2,583 to 5,877 s each on 4 vCPUs (AMD EPYC, Intel Xeon).", "r²SCAN relaxation in VASP, 128 runs (164 atoms): 961 to 6,635 s each on 16 vCPUs (AMD EPYC, Intel Xeon).", "HSE06 single point in VASP, 4 runs (164 atoms): 1,147 to 1,885 s each on 16 vCPUs (AMD EPYC, Intel Xeon)."]}